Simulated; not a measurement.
{"film": "CoSi2", "face": "CoSi₂(110)", "precursor": "CoH(PF3)4", "co_reactants": ["Si2H6"], "about": "A calculated cycle of thermal atomic layer deposition (ALD), in growth on one face of the film itself, so it says nothing of nucleation on another material. Its values are calculated, and use a measurement only where they say so. The precursor and the process may never have been tried, and volatility wasn't calculated. * marks an adsorbed species, (g) a gas and (s) a solid. Formulas show which atoms are joined, and no multiple bonds.", "caveat": "In rev-vdW-DF2's tests of this slab with Cl, CO and an adatom, a finer k-mesh than the energies' moved an energy of adsorption by up to 0.03 eV (1.8%), a wider cell (where the site was the same) by 0.02 eV (1.3%), and more held layers by 0.03 eV (1.8%), where the percentages are of those energies' mean size.", "series": ["Thermal ALD on CoSi₂(110) with Si2H6, in which the metal's precursor changes", "Thermal ALD on CoSi₂(110) from CoH(PF3)4, in which the co-reactant changes", "Thermal ALD from CoH(PF3)4 and Si2H6, in which the film or its face changes"], "conditions": "CoH(PF3)4 at 10 Pa for 2 s, then Si2H6 at 100 Pa for 10 s, each followed by 5 s in vacuum.", "method": {"slab": "The slab was cut from the crystal at rev-vdW-DF2's lattice (a = 5.349 Å), and is 7.6 Å thick, with its lowest 60% of atoms held and Co and Si outermost. In rev-vdW-DF2 its surface energy is 16% above that of the lowest face that was tried, (111), at chemical potentials midway between those of the film's equilibria with its two neighbouring solids.", "dft": "Plane-wave PAW DFT in our DFT code. Each adsorbed fragment and each step was calculated alone on a slab about 11 to 14 Å wide. Learned potentials proposed poses and paths, and rev-vdW-DF2 gave the structures and the adsorbates' harmonic vibrations. r²SCAN+rVV10, optB88-vdW and RPBE are single points on those. optB88-vdW is close kin to rev-vdW-DF2, so their agreement shows little. RPBE has no dispersion, and can leave a molecule unbound on those structures, which acts as a false barrier to its landing, so its kinetics means little for bulky precursors.", "network": "The steps were listed by rule: the loss of each ligand, the scissions of small fragments, chosen transfers of H and of ligands, and the ways to volatile products. A step outside that list may be faster. A metal complex or silane that any of our cycles doses is taken only in the pose in which it lands, even where a step makes it on the face. Some have a form that is lower by 0.2 to about 2 eV, so such a step can be far too slow.", "rates": "Harmonic transition-state theory, on the adsorbates' own modes less a saddle's lowest, with those under 50 cm⁻¹ raised to that, and ideal gases with their full entropy. There's no tunnelling, and equivalent paths count once. Diffusion and a molecule's landing in its adsorbed state are assumed to have no barrier. An atom joins or leaves a solid, with no barrier, as a bare adatom. On a flat face a lone one usually lies well above the solid, so the last ligand may leave more easily at a real step or island. A metal atom can also do so with one of the face's O, as at a kink, and in a further run with one halogen. Either can give etching, which may or may not be real. Where DFT's layers of a compound film's own elements, or of Al or Zn, gather into islands, atoms also pass straight between those and the solids, which can speed etching as well as growth, though a step's values are a lone adatom's. Other atoms first have to leave theirs.", "simulation": "Our own mean-field rate equations, with 15 sites a nm² and nothing fitted to measurements, ran from the clean face for up to 100 cycles. Residues can go on building up for thousands, so even a growth that isn't marked as still changing may later fall, or stop. By-products never return, one with a metal, Si or B but no C or H leaves no faster than its vapour pressure in that functional allows (where it isn't also a reactant, and the calculated solids and 100 Pa of O2 can make it up; RPBE's is often many powers of ten above the others', and can give false etching), and the face keeps its structure. In a cycle, residues stay on top and block the face, and a solid that their chemical potentials favour is only noted. The precursor was also run by itself, on the steps that all its cycles on this face share, and once more with its metal's carbides, nitrides, oxides and phosphides free to grow and one atomic layer of the film within reach. Any carbon of its own can also become graphite, with no barrier, in a third such run, and in no other. In those three its own O, and its N except on a nitride, are crowded as its other fragments are. No other solid has a surface of its own, so the model can miss the growth of an oxide that ends a real window. The cycles ended sooner only where they repeated exactly, or were very slow to integrate. Any others are marked as still changing if their deposit varied by over 5% plus 0.005 atoms a nm² in the last 30, unless they swing. A swing's mean can depend on the time steps. The metal and each calculated compound of the film's two elements can grow, with no barrier to nucleation or to mixing, though a bare metal atom reaches a compound only through its pure solid, and one atomic layer of the earlier film can react in each cycle, or in the whole of a reactant's run by itself. Many windows rest on that depth. Si or B that nothing takes up stays adsorbed, so its dose limits itself by assumption. Bare foreign adatoms that are under 1e-20 a site name no solid, unless the face also holds islands of them, or bare carbon chains.", "crowding": "A fragment's binding weakens as in DFT's layers of it, or of one with the same two or more atoms other than H, and steeply beyond the densest, which a small cell can make too sharp for a large ligand. Any other, and NH3, is raised by the layer's spreading pressure times its van der Waals footprint, and if it's volatile by at most its binding. Any attraction in DFT's layers is left out, unless single atoms gather into islands. A gas with a calculated vapour pressure counts as volatile above 1e-4 Pa, a sharp switch that can itself start or stop the growth. Only this cycle's own layers lend their curves, so another cycle on this face may crowd the same fragment differently. A molecule that may lie on top of the layer takes almost no room, so one that evaporates slowly can pile up past a layer. A metal complex's saddle is raised as its reactants are, and any other by the mean of its two sides. There are no hydrogen bonds between unlike species, so NH3 and H2O are hindered too much. In 5678 of our rev-vdW-DF2 calculations of a fragment or a saddle in a layer of another, made after this rule was chosen, the mean rise was 0.52 eV, and 0.80 eV by this rule, whose mean error was 0.50 eV (77% of the rises' mean size). 40% of those layers were of O, CO, Cl or F, and 75% on pure metals. A full layer can jam, since a step's products need their whole size in it, which can give a false lack of growth. Growth can be very sensitive to those sizes: making one residue 7% smaller cut one cycle's a hundredfold, and giving fragments that differ only in H their own sizes, in place of one, moved some onsets by over 200 K, in several functionals alike. The model also assumes that H crowds only H, that bare metal atoms crowd only each other, that a co-reactant's own O, N, halogen, Si, B, Al or Zn species crowd only each other (but for O beside a halide or oxide precursor), and that all the rest crowd each other. In DFT's layers those groups do crowd each other. The assumption stands in for a real layer's defects and for reactions on top of it, so the groups' amounts can add up to more than a real face holds. One further run has a single group."}, "checks_against_measurements": ["This model missed our pass mark against published processes (70% of each outcome right, and temperatures within 50 K, better than guessing their median and 75% in order). So did an earlier version, whose cases guided its changes. It ran at its own doses, on flat faces, and is fitted to no case, but wasn't built blind to any. Growth counted, self-limited or not, at any temperature that the paper tried, unless one foreign solid stayed favoured. The figures are rev-vdW-DF2's. Its new cases are too few for a pass. Of 6 processes that grew the metal, it grew it in 3, but all of those are just old cases with one more dose. In 6 that grew an oxide or a nitride, it grew no metal, but nothing else either. For 7 precursors, its temperatures of decomposition were a mean 219 K from the published ones (42% of the absolute temperature; +162 K with its sign), or 120 K (23%; +40 K) if their carbon can become graphite, against 85 K for guessing their median. Many of the published ones are only upper bounds, and one is disputed. On the old cases, which are no test of the changes, it grew the metal in 19 of the 24 that did (RPBE in 4, and rev-vdW-DF2 in 2 if every adsorbate crowds every other), and wrongly in 3 of the 11 that didn't. It was off by 78 K (16%; +58 K) in 18 lowest reported temperatures of growth, against 47 K for guessing, and by 267 K (50%; +255 K) in 8 of decomposition, or 126 K (24%; +37 K) with graphite, against 86 K. Temperatures outside 50 to 650 °C count as those ends, and without graphite 9 of the 15 precursors didn't decompose below 650 °C. Most of the processes that grew the metal burn the ligands of Ru, Rh or Ir, and none confirms the model's growth from a chloride, or of a silicide or an aluminide.", "The model also missed our pass mark on published processes for Co, Cu, Ni, Pt, W and four nitrides, with no silicide or aluminide among them. They were listed beforehand, but the model was then changed after runs on closely related cycles, and a few weren't calculated. In rev-vdW-DF2 it grew the metal in 13 of 15 that did (7 if every adsorbate crowds every other, and 4 in RPBE), though two of those were only a Cu precursor's own decomposition. The count stayed at 13 until more of nitrogen's steps were added, which made it 14, but that came after these results had been seen, so the gain is no test. It grew the metal in just 2 of 12 more that had been set aside as poorer tests. It grew a conducting nitride in 2 of 10 that did, and only from 450 °C. Of 28 that gave an oxide, another nitride or nothing, it wrongly grew the conductor in 11 (4 with that crowding), and nothing in 14. With O₂ or O₃ as the only co-reactant, all 12 processes of Co, Cu, Ni and W really gave oxides, but it gave the metal in 7. It was off by a mean 122 K (23% of the absolute temperature; +89 K with its sign) in 11 lowest reported temperatures of growth, most of all on the nitrides, against 79 K for guessing their median. In 11 temperatures of decomposition, many only bounds and none on Cu or Ni, it was off by 264 K (51%; +264 K), or 135 K (26%; +84 K) with graphite, against 66 K. Those figures count as 650 °C the 2 that didn't grow below that, and the 7 that didn't decompose (1 with graphite).", "Against the tabulated enthalpies of 26 whole reactions of 12 precursors (halides, carbonyls and RuO₄), for each molecule of precursor, the mean absolute error was 1.57 eV (47% of the mean size) in rev-vdW-DF2, 1.59 (47%) in r²SCAN+rVV10, 1.94 (57%) in optB88-vdW and 1.76 (52%) in RPBE. Every one was too far uphill in every method, so the methods' spread doesn't show this error. VASP repeated three of them in all but RPBE, and was a further 0.05 to 0.36 eV uphill (2% to 13% of the error). In rev-vdW-DF2, 93 differences between them of over 0.3 eV (5.1 on average) were 15% off, and 95% had the right sign. So rev-vdW-DF2 missed our pass mark (0.5 eV and 15%). For 3 that burn two precursors' ligands, the mean absolute error was 5.53 eV (8.9% of the mean size) in rev-vdW-DF2, 4.46 (7.1%) in r²SCAN+rVV10, 5.67 (9.1%) in optB88-vdW and 4.88 (7.8%) in RPBE. So rev-vdW-DF2 missed our pass mark (the same).", "Against 15 barriers of small molecules on Ru, Rh, Ir and NiAl, derived from measurements (three are those of functionals that match molecular beams, one of them RPBE), the mean absolute error was 0.41 eV (46% of the mean size) in rev-vdW-DF2, 0.50 (55%) in r²SCAN+rVV10, 0.35 (39%) in optB88-vdW and 0.16 (18%) in RPBE. On average rev-vdW-DF2 put the 7 from the gas 0.56 eV (77%) too low, the 5 splittings on the surface 0.29 eV (31%) too low and the 3 recombinations 0.28 eV (22%) too high. In rev-vdW-DF2, 29 differences between them of over 0.2 eV (0.87 on average) were 58% off, and 86% had the right sign. So rev-vdW-DF2 missed our pass mark (0.2 eV and 25%, with differences under 50% off and 85% right in sign). RPBE met it. Trends between faces are barely tested. No measured case had a halogen, a precursor or a large ligand, or was on Mo or a silicide.", "Against 9 binding energies of H, O and small molecules on Ru, Rh and Ir, derived from measurements, the mean absolute error was 0.33 eV (29% of the mean size) in rev-vdW-DF2, 0.49 (43%) in r²SCAN+rVV10, 0.33 (29%) in optB88-vdW and 0.29 (25%) in RPBE. In rev-vdW-DF2, all of them were too strong. RPBE's error is mostly that of NH₃ and two alkanes, which it binds too weakly or not at all. In rev-vdW-DF2, 7 differences between them of over 0.2 eV (0.61 on average) were 25% off, and 100% had the right sign. So rev-vdW-DF2 missed our pass mark (0.2 eV and 25%, with differences under 50% off and 85% right in sign). Trends between faces are barely tested. No measured case had a halogen, a precursor or a large ligand, or was on Mo or a compound."], "this_network": {"fragments": 39, "steps": {"with a saddle": 40, "with no saddle on their lowest proposed path": 2, "with an estimated top": 2, "dropped, since a fragment of theirs falls apart by itself": 4}, "layers": 9}, "how_steps_are_given": "Each functional's list is the reaction energy and the barrier (electronic, in eV), and log10 of the rate constant per second at 200, 300 and 400 °C. All are for the bare face, and count from reactants that lie apart, so crowding changes them. A rate is the constant times each reactant's coverage, and a landing's is for one site at its dose's pressure. The bonds and the prefactor are rev-vdW-DF2's, and the prefactor goes with the electronic barrier at 300 °C. The lists of fastest steps rank only scissions, chosen transfers and desorption, and not additions or most other reverse steps, which may be faster.", "cycle": {"simulation": "rev-vdW-DF2's at 400 °C", "outcome": "no growth of CoSi2", "route": "A closed route for one unit of film, which doesn't run at any useful rate. It's pieced together from the commonest steps in any of that simulation's cycles, with a preference for taking up a co-reactant and for ordinary by-products.", "net": {"reaction": "CoH(PF3)4(g) + Si2H6(g) → CoSi2(s) + 4 PF3(g) + 7/2 H2(g)", "electronic energy, and free energy at 200, 300 and 400 °C with each gas at 1 bar, in eV": {"rev-vdW-DF2": [0.19, -3.71, -4.44, -5.16], "r²SCAN+rVV10": [1.1, -2.8, -3.52, -4.25], "optB88-vdW": [0.44, -3.45, -4.18, -4.9], "RPBE": [0.06, -3.84, -4.56, -5.29]}, "agreement": "The functionals agree on the sign at 300 °C, where they differ by up to 1.04 eV, or 25% of its mean size.", "by_other_methods": {"about": "Enthalpy at 298 K, partly from measurement. The gases and the solid's free atoms are in each method, in Gaussians, with rev-vdW-DF2's vibrations. The atoms condense by their elements' measured enthalpies of sublimation (CRC Handbook, 2000), and a compound forms from its elements in rev-vdW-DF2. It has no spin–orbit coupling, whose lowering of a heavy atom would put deposition further downhill. No rate or simulation uses it. Against the tabulated enthalpies of 12 reductions of gaseous halides and oxides by H₂, the mean absolute error was 0.46 eV (20% of the mean size) in ωB97M-V, 0.55 (23%) in ωB97M(2) and 0.35 (15%) in CCSD(T). So ωB97M-V missed our pass mark (0.5 eV and 15%). On the 26 reactions by which the slabs' methods were checked, the mean absolute error was 0.72 eV (21% of the mean size) in ωB97M-V, 0.85 (25%) in ωB97M(2) and 0.32 (9.4%) in CCSD(T). On the 3 that burn ligands, the mean absolute error was 1.68 eV (2.7% of the mean size) in ωB97M-V, 1.68 (2.7%) in ωB97M(2) and 0.32 (2.1%) in CCSD(T) (on the 1 that gave a value). No scored case had Rh or Ir. The double hybrid ωB97M(2) can break down on Ni and Co complexes: it gives 4.0 eV for Ni(CO)4 → Ni + 4 CO, over twice CCSD(T)'s 1.9. No scored case had Co.", "enthalpy_at_25_°C_eV": {"ωB97M-V": -1.1, "ωB97M(2)": 2.09}}}, "doses": [{"dose": "CoH(PF3)4", "sum": "CoH(PF3)4(g) + 2 Si* → CoSi2(s) + 4 PF3(g) + 1/2 H2(g)", "steps": [{"step": "CoH(PF3)4(g) → CoH(PF3)4*", "rev-vdW-DF2": [-0.54, 0.0, 3.6, 3.3, 2.8], "r²SCAN+rVV10": [-0.65, 0.0, 3.6, 3.6, 3.5], "optB88-vdW": [-0.75, 0.0, 3.6, 3.6, 3.5], "RPBE": [0.27, 0.27, -4.5, -3.8, -3.3]}, {"step": "CoH(PF3)4* → Co(PF3)4* + H*", "rev-vdW-DF2": [0.33, 0.55, 8.0, 8.8, 9.5], "r²SCAN+rVV10": [0.26, 0.59, 7.5, 8.5, 9.2], "optB88-vdW": [0.31, 0.54, 8.0, 8.9, 9.5], "RPBE": [0.83, 1.01, 3.1, 4.8, 6.0], "bonds_at_the_saddle": "Co–H 2.33 Å", "log10_prefactor": 13.6}, {"step": "Co(PF3)4* → Co(PF3)3* + PF3*", "rev-vdW-DF2": [-2.9, 0.36, 7.2, 7.9, 8.4], "r²SCAN+rVV10": [-3.31, 0.17, 9.3, 9.6, 9.8], "optB88-vdW": [-2.71, 0.45, 6.3, 7.1, 7.7], "RPBE": [-2.54, 0.93, 1.2, 2.9, 4.1], "bonds_at_the_saddle": "Co–P 2.22 Å", "log10_prefactor": 11.1}, {"step": "Co(PF3)3* → Co(PF3)2* + PF3*", "rev-vdW-DF2": [-0.24, 0.82, 3.9, 5.4, 6.5], "r²SCAN+rVV10": [-0.16, 1.01, 1.9, 3.8, 5.1], "optB88-vdW": [-0.28, 0.79, 4.3, 5.7, 6.8], "RPBE": [-0.44, 0.87, 3.4, 5.0, 6.2], "bonds_at_the_saddle": "Co–P 2.17 Å", "log10_prefactor": 12.7}, {"step": "Co(PF3)2* → Co(PF3)* + PF3*", "rev-vdW-DF2": [-1.62, 0.39, 9.0, 9.7, 10.2], "r²SCAN+rVV10": [-1.81, 0.46, 8.2, 9.0, 9.6], "optB88-vdW": [-1.46, 0.45, 8.3, 9.1, 9.7], "RPBE": [-1.59, 0.47, 8.0, 8.9, 9.5], "bonds_at_the_saddle": "Co–P 2.15 Å", "log10_prefactor": 13.1}, {"step": "Co(PF3)* → Co* + PF3*", "rev-vdW-DF2": [-0.19, 0.79, 4.2, 5.7, 6.7], "r²SCAN+rVV10": [-0.12, 0.9, 3.0, 4.7, 5.8], "optB88-vdW": [-0.24, 0.83, 3.8, 5.4, 6.4], "RPBE": [-0.26, 0.84, 3.7, 5.2, 6.3], "bonds_at_the_saddle": "Co–P 2.35 Å", "log10_prefactor": 12.6}, {"step": "PF3* → PF3(g)", "times": "4", "rev-vdW-DF2": [1.46, 1.46, 2.0, 4.5, 6.3], "r²SCAN+rVV10": [1.79, 1.79, -1.5, 1.6, 3.8], "optB88-vdW": [1.47, 1.47, 1.9, 4.4, 6.2], "RPBE": [0.94, 0.94, 7.6, 9.1, 10.1], "log10_prefactor": 17.3}, {"step": "2 H* → H2*", "times": "1/2", "rev-vdW-DF2": [0.13, 0.34, 10.7, 11.4, 11.8], "r²SCAN+rVV10": [0.29, 0.49, 9.2, 10.1, 10.7], "optB88-vdW": [0.09, 0.34, 10.7, 11.4, 11.8], "RPBE": [0.07, 0.31, 11.1, 11.7, 12.1], "bonds_at_the_saddle": "H–H 1.38 Å", "log10_prefactor": 14.4}, {"step": "H2* → H2(g)", "times": "1/2", "rev-vdW-DF2": [0.39, 0.39, 11.3, 11.8, 12.2], "r²SCAN+rVV10": [0.52, 0.52, 9.9, 10.7, 11.2], "optB88-vdW": [0.36, 0.36, 11.6, 12.1, 12.4], "RPBE": [0.22, 0.22, 13.0, 13.1, 13.1], "log10_prefactor": 15.3}, {"step": "Co* → Co(s)", "reaction_energy_eV": {"rev-vdW-DF2": 1.18, "r²SCAN+rVV10": 1.08, "optB88-vdW": 1.07, "RPBE": 1.26}}, {"step": "1/2 Co(s) + Si* → 1/2 CoSi2(s)", "times": "2", "reaction_energy_eV": {"rev-vdW-DF2": -0.68, "r²SCAN+rVV10": -0.55, "optB88-vdW": -0.61, "RPBE": -0.56}}]}, {"dose": "Si2H6", "sum": "Si2H6(g) → 3 H2(g) + 2 Si*", "steps": [{"step": "Si2H6(g) → 2 SiH2* + 2 H*", "note": "No minimum was found for Si2H6*, whose pieces stand for it.", "rev-vdW-DF2": [-2.1, 0.0, 5.0, 5.0, 4.9], "r²SCAN+rVV10": [-2.85, 0.0, 5.0, 5.0, 4.9], "optB88-vdW": [-1.72, 0.0, 5.0, 5.0, 4.9], "RPBE": [-1.16, 0.0, 5.0, 5.0, 4.9]}, {"step": "SiH2* → SiH* + H*", "times": "2", "rev-vdW-DF2": [-0.36, 0.02, 12.9, 12.9, 12.9], "r²SCAN+rVV10": [-0.53, 0.0, 13.0, 13.1, 13.1], "optB88-vdW": [-0.28, 0.09, 12.2, 12.3, 12.4], "RPBE": [-0.4, 0.0, 13.0, 13.1, 13.1], "bonds_at_the_saddle": "Si–H 2.02 Å", "log10_prefactor": 13.1}, {"step": "SiH* → Si* + H*", "times": "2", "rev-vdW-DF2": [0.36, 0.63, 7.0, 8.1, 8.9], "r²SCAN+rVV10": [0.41, 0.77, 5.5, 6.9, 7.9], "optB88-vdW": [0.27, 0.56, 7.8, 8.8, 9.5], "RPBE": [0.41, 0.68, 6.4, 7.7, 8.5], "bonds_at_the_saddle": "Si–H 2.20 Å", "log10_prefactor": 13.7}, {"step": "2 H* → H2*", "times": "3", "values": "as above"}, {"step": "H2* → H2(g)", "times": "3", "values": "as above"}]}]}, "competing_reactions": {"fastest_steps_of_each_reactant_and_ligand": {"CoH(PF3)4*": [{"step": "CoH(PF3)4* → CoH(PF3)4(g)", "rev-vdW-DF2": [0.54, 0.54, 12.5, 13.1, 13.1], "r²SCAN+rVV10": [0.65, 0.65, 11.3, 12.4, 13.0], "optB88-vdW": [0.75, 0.75, 10.3, 11.5, 12.3], "RPBE": [-0.27, 0.0, 13.0, 13.1, 13.1], "log10_prefactor": 17.9}, {"step": "CoH(PF3)4* → Co(PF3)4* + H*", "values": "as above"}, {"step": "CoH(PF3)4* + H* → Co(PF3)4* + H2*", "rev-vdW-DF2": [0.46, 0.67, 7.2, 8.3, 9.2], "r²SCAN+rVV10": [0.55, 0.9, 4.6, 6.2, 7.4], "optB88-vdW": [0.4, 0.65, 7.4, 8.5, 9.3], "RPBE": [0.9, 0.9, 3.5, 5.3, 6.6], "bonds_at_the_saddle": "Co–H 2.30 Å, H–H 0.91 Å", "log10_prefactor": 14.2}], "PF3*": [{"step": "PF3* → PF2* + F*", "rev-vdW-DF2": [0.03, 0.87, 3.6, 5.1, 6.3], "r²SCAN+rVV10": [0.01, 0.93, 3.0, 4.7, 5.9], "optB88-vdW": [0.02, 0.89, 3.4, 5.0, 6.1], "RPBE": [0.13, 0.99, 2.3, 4.1, 5.4], "bonds_at_the_saddle": "P–F 2.02 Å", "log10_prefactor": 12.8}, {"step": "PF3* → PF3(g)", "values": "as above"}]}, "the_precursor_alone": {"about": "One dose and purge of the precursor on the clean face at 400 °C, in rev-vdW-DF2's simulation.", "gases_given_off_less_taken_up_per_nm2": {"SiF2(g)": 1.4, "PF3(g)": 1.3, "CoH(PF3)4(g)": -0.56, "H2(g)": 0.28}, "left_on_each_nm2": {"Si*": 6.2, "Co*": 3.9, "P*": 0.97, "SiF*": 0.2}, "one_of_its_routes": "CoH(PF3)4(g) → Co* + 4 PF3(g) + 1/2 H2(g)", "steps": [{"step": "CoH(PF3)4(g) → CoH(PF3)4*", "values": "as above"}, {"step": "CoH(PF3)4* → Co(PF3)4* + H*", "values": "as above"}, {"step": "Co(PF3)4* → Co(PF3)3* + PF3*", "values": "as above"}, {"step": "Co(PF3)3* → Co(PF3)2* + PF3*", "values": "as above"}, {"step": "Co(PF3)2* → Co(PF3)* + PF3*", "values": "as above"}, {"step": "Co(PF3)* → Co* + PF3*", "values": "as above"}, {"step": "PF3* → PF3(g)", "times": "4", "values": "as above"}, {"step": "2 H* → H2*", "times": "1/2", "values": "as above"}, {"step": "H2* → H2(g)", "times": "1/2", "values": "as above"}]}, "by_thermodynamics": {"about": "Each reactant's most favourable overall reaction by itself or with the film, whatever its rate, among the calculated solids and this network's gases, by rev-vdW-DF2's free energy at 300 °C.", "CoH(PF3)4": {"reaction": "2 CoSi2(s) + CoH(PF3)4(g) → 2 CoP2(s) + CoSi(s) + 3 SiF4(g) + 1/2 H2(g)", "electronic energy, and free energy at 200, 300 and 400 °C with each gas at 1 bar, in eV": {"rev-vdW-DF2": [-9.94, -11.48, -11.77, -12.06], "r²SCAN+rVV10": [-9.91, -11.46, -11.75, -12.03], "optB88-vdW": [-10.19, -11.74, -12.03, -12.31], "RPBE": [-9.32, -10.87, -11.16, -11.44]}, "agreement": "The functionals agree on the sign at 300 °C, where they differ by up to 0.87 eV, or 7% of its mean size."}, "Si2H6": {"reaction": "Si2H6(g) → 2 Si(s) + 3 H2(g)", "electronic energy, and free energy at 200, 300 and 400 °C with each gas at 1 bar, in eV": {"rev-vdW-DF2": [-0.58, -1.56, -1.74, -1.92], "r²SCAN+rVV10": [-0.48, -1.46, -1.64, -1.82], "optB88-vdW": [-0.52, -1.49, -1.67, -1.86], "RPBE": [-0.12, -1.1, -1.28, -1.46]}, "agreement": "The functionals agree on the sign at 300 °C, where they differ by up to 0.46 eV, or 29% of its mean size."}}, "decomposition_in_the_gas": {"method": "Single points in Gaussian bases in our DFT code, on PBE0-D3(BJ) structures, for the single steps that a search with the learned potential OrbMol-v2 found likeliest. Saddles have transition-state theory's rates, and bonds that break without one a ceiling, from rejoining at every collision. The rates are for 10 Pa of the vapour in 100 Pa of N2, and are forward ones alone, so less is lost where the products rejoin. Surfaces, chains and routes of several steps aren't counted, and can be far faster. Against 5 measured rates of silanes' and aluminium alkyls' eliminations at high pressure, the rates were off by a mean factor of 18.1 in ωB97M-V, 19.8 in PBE0-D3(BJ) and 86.0 in r²SCAN-D4. As free-energy barriers, in ωB97M-V, 8 differences between them of over 0.2 eV (0.68 on average) were 29% off, and 100% had the right sign. So ωB97M-V missed our pass mark (tenfold, with differences under 50% off and 85% right in sign). No transition metal's rate was checked, nor the slowing at low pressure. These rates aren't in the simulation.", "CoH(PF3)4": {"fastest_at_400_°C": "CoH(PF3)4 → CoH(PF3)3 + PF3", "log10 of a ceiling on the calculated channels' forward rate per second at 200, 300 and 400 °C": {"ωB97M-V": [-0.3, 3.3, 5.7], "PBE0-D3(BJ)": [-1.5, 2.3, 5.0], "r²SCAN-D4": [-3.6, 0.6, 3.5], "ωB97M(2)": [-6.0, -1.4, 1.8], "CCSD(T)": [-2.4, 1.6, 4.3]}}, "Si2H6": {"fastest_at_400_°C": "Si2H6 → SiH4 + SiH2", "doubts": ["Some of these results are doubtful; see the notes after them."], "log10 of the calculated channels' forward rate per second at 200, 300 and 400 °C": {"ωB97M-V": [-7.6, -3.8, -1.2], "PBE0-D3(BJ)": [-9.8, -5.4, -2.5], "r²SCAN-D4": [-9.9, -5.5, -2.6], "ωB97M(2)": [-8.0, -4.1, -1.5], "CCSD(T)": [-8.0, -4.1, -1.5]}, "notes_on_the_results": {"doubts": ["This molecule is one of the check's. At 327 °C and high pressure, ωB97M-V's rate for single molecules is 25 times too fast."]}}}}, "simulated_growth": {"about": "Simulated every 25 °C. Growth is the metal's atoms a nm² in the last cycle, and counts from 0.15. It's unlimited, as in chemical vapour deposition, if it's over 30 or if a dose of the precursor by itself still deposits over a quarter as much after 200 to 1,900 s of it, on the shared steps, which lack any traps or routes that this cycle's add. That deposit may then still be changing, by tenfold or more. What one reactant deposits otherwise is named at about that share, and etching is a net loss of the metal. Such rates assume an endless supply of gas. Self-limited growth needn't be saturated, since the cycle may clear the residues that stop a reactant by itself. A window is where growth is self-limited, the metal's share of the deposit is within 9 at.% of the film's, the precursor doesn't go on depositing with its residues, and no foreign solid is named. One is named only if it's favoured at the end of every dose (in unlimited growth, of the precursor's), among the elements and the incomplete set of compounds, nearly all binary, that were calculated. The face also has to hold over one atom a nm² of each of its foreign elements, even if only in whole ligands, so a solid may be favoured within a window too. Of several, the one that gains most for each of its atoms is named, though another may be more stable. All four functionals put every checked deposition from a halide, a carbonyl or RuO4 too far uphill, by about half of its enthalpy's mean size, so a lack of growth, or etching, may be false even where they agree.", "doubt": "Any metal from the precursor by itself grows at this compound face's rates, though it would soon cover the face, so such growth may be false. ", "rev-vdW-DF2": {"outcomes": {"50 to 650 °C": "no growth of CoSi2"}, "°C": [100, 150, 200, 250, 300, 350, 400], "Co in a cycle": [0.0072, 0, 0, 0, 0.0069, 0.01, 0.015], "Si in a cycle": [0.015, 0, 0.0056, 0.0088, 0.014, 0.021, 0.03], "Co from the precursor alone": [0, 0, 0, 0.006, 0.0071, 0.0062, 0.011], "still_changing_in_the_last_cycle": "100 and 425 to 650 °C", "at_400_°C_where_the_cycles_give_no_growth": {"left_on_each_nm2": {"Si*": 15, "P*": 2.8}, "most_limiting_step": "CoH(PF3)4* → Co(PF3)4* + H*, in the dose and purge of CoH(PF3)4. Its barrier on the bare face is 0.55 eV. Made ten times faster both ways, it raises the growth a few cycles later from 0.015 to 0.12, the most of 14 tried that pile up no residue. Over the last 20 of 200 more cycles the mean growth is 0.037 with that haste, and 0.0092 without."}}, "r²SCAN+rVV10": {"outcomes": {"50 to 125 °C": "no growth of CoSi2, with solid SiP favoured", "150 to 250 °C": "no growth of CoSi2", "275 to 350 °C": "no growth of CoSi2, with solid SiP favoured", "375 to 650 °C": "no growth of CoSi2"}, "°C": [100, 150, 200, 250, 300, 350, 400], "Co in a cycle": [0, 0, 0, 0, 0, 0, 0], "Si in a cycle": [0, 0, 0, 0, 0, 0, 0], "Co from the precursor alone": [0.017, 0, 0, 0, 0, 0, 0], "still_changing_in_the_last_cycle": "75 °C", "at_400_°C_where_the_cycles_give_no_growth": {"left_on_each_nm2": {"Si*": 15, "P*": 2.7}, "most_limiting_step": "The face is still slowly filling with P, of which the doses remove less than they bring."}}, "optB88-vdW": {"outcomes": {"50 to 225 °C": "no growth of CoSi2, with solid SiP favoured", "250 to 525 °C": "no growth of CoSi2", "550 to 625 °C": "self-limited growth", "650 °C": "self-limited growth; the precursor by itself deposits more if its residues can form Co2P"}, "°C": [100, 150, 200, 250, 300, 350, 400], "Co in a cycle": [0, 0, 0, 0, 0.0086, 0.016, 0.033], "Si in a cycle": [0, 0, 0.0053, 0.0097, 0.017, 0.031, 0.066], "Co from the precursor alone": [0, 0, 0, 0.0063, 0.016, 0.029, 0.028], "still_changing_in_the_last_cycle": "275 to 650 °C", "earlier_cycles_that_did_grow_where_the_last_doesn't,_if_ten_or_more": {"275 °C": 10, "300 °C": 13, "325 °C": 16, "350 °C": 22, "375 °C": 27, "400 °C": 34}, "at_400_°C_where_the_cycles_give_no_growth": {"left_on_each_nm2": {"Si*": 15, "P*": 5.0}, "most_limiting_step": "CoH(PF3)4* → Co(PF3)4* + H*, in the dose and purge of CoH(PF3)4. Its barrier on the bare face is 0.54 eV. Made ten times faster both ways, it raises the growth a few cycles later from 0.03 to 0.14, the most of 12 tried that pile up no residue. Over the last 20 of 200 more cycles the mean growth is 0.051 with that haste, and 0.0092 without."}}, "RPBE": {"outcomes": {"50 to 650 °C": "no growth of CoSi2"}, "°C": [100, 150, 200, 250, 300, 350, 400], "Co in a cycle": [0, 0, 0, 0, 0, 0, 0], "Si in a cycle": [0.0083, 0, 0, 0, 0, 0, 0], "Co from the precursor alone": [0, 0, 0, 0, 0, 0, "etches all within reach"], "still_changing_in_the_last_cycle": "100 to 125 °C", "at_400_°C_where_the_cycles_give_no_growth": {"left_on_each_nm2": {"Si*": 15}, "most_limiting_step": "None was confirmed. Making Si2H6(g) → 2 SiH2* + 2 H* ten times faster both ways raises the growth a few cycles later from 9.3e-06 to 6.7e-05, the most of 4 tried that pile up no residue, but that gain fades. Over the last 20 of 200 more cycles the mean growth is 8.7e-07 with that haste, and 1.7e-06 without. No other step was followed so long."}}, "rev-vdW-DF2, if every adsorbate crowds every other": {"50 to 650 °C": "no growth of CoSi2"}}, "one_simulated_cycle": {"about": "Cycle 100 of rev-vdW-DF2's simulation at 400 °C, on each nm². Only the largest amounts are given.", "doses": [{"dose": "CoH(PF3)4", "gases_given_off_less_taken_up": {"PF3(g)": 0.056, "CoH(PF3)4(g)": -0.015, "H2(g)": 0.0075, "SiF2(g)": 0.0067}, "left_after_its_purge": {"Si*": 15, "P*": 2.8}, "change_in_solids": {}}, {"dose": "Si2H6", "gases_given_off_less_taken_up": {"H2(g)": 0.055, "Si2H6(g)": -0.018}, "left_after_its_purge": {"Si*": 15, "P*": 2.8}, "change_in_solids": {}}]}, "simulated_window_up_to_400_°C": {"rev-vdW-DF2": "none", "r²SCAN+rVV10": "none", "optB88-vdW": "none", "RPBE": "none", "agreement": "No functional has one.", "rev-vdW-DF2, if every adsorbate crowds every other": "none"}}